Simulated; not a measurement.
{"series": "the step H in the O vacancy + H on a nearby anion → the vacancy + H₂, in a cell of charge +2, at the O vacancy of amorphous SiO₂ in a stack of amorphous HfO₂ on amorphous SiO₂, by its depth at interface 1, amorphous HfO₂ under amorphous SiO₂", "what_changes": "its depth, and with it the local bonds and strain, which differ from site to site", "about": "These values are gathered from the members' own records, and the series may have further members that aren't given here. A pair of members is compared in the methods that have both. The methods disagree on it if two put it in opposite orders, each by more than any stated margin, and it's otherwise too close to tell if one is within that margin. Signs are counted likewise. A percentage is null where the mean size is within the margin. Agreement between methods doesn't show that they're right.", "quantities": [{"quantity": "the barrier from the start, in eV", "methods_and_checks": ["Plane-wave PAW DFT, with waves that fade out about a cutoff of 510 eV and end at 561, the one k-point (¼, ¼, ¼) and 0.01 eV of Gaussian smearing. A learned potential proposed each route, and r²SCAN and HSE06 each relaxed its ends and its elastic band, unless a member's note says otherwise. The other hybrids are single points on HSE06's path, and the other functionals on r²SCAN's. Each member has its own lowest route, so the partner atoms can differ, as well as what the series changes. A route has a start and an end. Each is this route's own local minimum, with the reactants or the products side by side, and their lowest form can lie well under it. Against 10 measured activation energies of H₂'s reaction with dangling bonds and of the H's loss, with zero-point terms, HSE06 was 0.35 eV off on average (16% of their size). That missed our marks, but beat predicting no change between like cases. The others' mean misses were: HISS 0.36 eV (17%), r²SCAN 0.39 eV (18%). At the Si and Ge of a channel, its barriers counted from H₂ in the gas were on average 0.33 eV too low (21%), and its energies to free an H atom 0.48 eV too high (18%). Some of the measured barriers count from H₂ dissolved in the oxide, which could move that first error by 0.1 eV (6%) either way. Those are all in Si, SiGe, SiC or SiO₂, and no other material's, passivant's or step's energy was checked."], "members": [{"member": "at a depth of -0.3 Å (O71, which was bonded to one Hf and one Si)", "note": "In HSE06 and r²SCAN an atom over 5 Å away moves by over 0.4 Å between the ends, so the energies may include a change in the stack itself. The two paths differ in whether Hf14–O171 changes, so some of the functionals' spread may come from that.", "HSE06": 2.03, "HISS": 2.19, "r²SCAN": 2.0}, {"member": "at a depth of 0.8 Å (O83, which was bonded to two Si and one Hf)", "note": "In HSE06 O71 has left its own site at the end, and lies 0.7 Å from the vacancy's. So the vacancy has moved, and the energies that use the end include that move. In HSE06 and r²SCAN the program warned that an end may lie above its minimum, which would make the barrier from it too low. In HSE06 and r²SCAN an atom over 5 Å away moves by over 0.4 Å between the ends, so the energies may include a change in the stack itself. In HSE06 the path passes a well of at least 0.20 eV, so it is more than one step, and only one of its tops was climbed. In HSE06 the path dips at least 0.20 eV under its start on that side of the top, so the barrier from that dip is higher. In r²SCAN the path passes a well of at least 0.86 eV, so it is more than one step, and only one of its tops was climbed. In r²SCAN the path dips at least 0.86 eV under its start on that side of the top, so the barrier from that dip is higher. In r²SCAN another route's start, with the reactants placed otherwise, lies 1.45 eV under this one's, so the barrier from there is that much higher. In r²SCAN another route's end, with the products placed otherwise, lies 0.07 eV under this one's, so the barrier from there is that much higher. The two paths differ in whether Hf23–O71 changes, so some of the functionals' spread may come from that.", "HSE06": 0.36, "HISS": 0.38, "r²SCAN": 0.29}, {"member": "at a depth of 1.5 Å (O44, which was bonded to one Hf and one Si)", "note": "In HSE06 the path passes a well of at least 0.84 eV, so it is more than one step, and only one of its tops was climbed. In r²SCAN the path passes a well of at least 0.75 eV, so it is more than one step, and only one of its tops was climbed. In r²SCAN another route's start, with the reactants placed otherwise, lies 0.21 eV under this one's, so the barrier from there is that much higher.", "HSE06": 1.17, "HISS": 1.25, "r²SCAN": 1.12}], "agreement": {"margin": 0.05, "all methods": {"on_each_member's_sign": {"agree": 3, "disagree": 0}, "on_each_pair's_order": {"agree": 3, "disagree": 0}}, "HISS against HSE06": {"on_each_member's_sign": {"agree": 3, "disagree": 0}, "on_each_pair's_order": {"agree": 3, "disagree": 0}, "mean_difference": 0.0867, "mean_absolute_difference_as_percent_of_the_mean_size": 7.3, "mean_absolute_difference_in_changes_between_members_as_percent_of_their_mean_size": 8.4}, "r²SCAN against HSE06": {"on_each_member's_sign": {"agree": 3, "disagree": 0}, "on_each_pair's_order": {"agree": 3, "disagree": 0}, "mean_difference": -0.05, "mean_absolute_difference_as_percent_of_the_mean_size": 4.2, "mean_absolute_difference_in_changes_between_members_as_percent_of_their_mean_size": 2.4}}}, {"quantity": "the reverse barrier, in eV", "methods_and_checks": ["Plane-wave PAW DFT, with waves that fade out about a cutoff of 510 eV and end at 561, the one k-point (¼, ¼, ¼) and 0.01 eV of Gaussian smearing. A learned potential proposed each route, and r²SCAN and HSE06 each relaxed its ends and its elastic band, unless a member's note says otherwise. The other hybrids are single points on HSE06's path, and the other functionals on r²SCAN's. Each member has its own lowest route, so the partner atoms can differ, as well as what the series changes. A route has a start and an end. Each is this route's own local minimum, with the reactants or the products side by side, and their lowest form can lie well under it. Against 10 measured activation energies of H₂'s reaction with dangling bonds and of the H's loss, with zero-point terms, HSE06 was 0.35 eV off on average (16% of their size). That missed our marks, but beat predicting no change between like cases. The others' mean misses were: HISS 0.36 eV (17%), r²SCAN 0.39 eV (18%). At the Si and Ge of a channel, its barriers counted from H₂ in the gas were on average 0.33 eV too low (21%), and its energies to free an H atom 0.48 eV too high (18%). Some of the measured barriers count from H₂ dissolved in the oxide, which could move that first error by 0.1 eV (6%) either way. Those are all in Si, SiGe, SiC or SiO₂, and no other material's, passivant's or step's energy was checked."], "members": [{"member": "at a depth of -0.3 Å (O71, which was bonded to one Hf and one Si)", "note": "In HSE06 and r²SCAN an atom over 5 Å away moves by over 0.4 Å between the ends, so the energies may include a change in the stack itself. The two paths differ in whether Hf14–O171 changes, so some of the functionals' spread may come from that.", "HSE06": 1.65, "HISS": 1.72, "r²SCAN": 1.64}, {"member": "at a depth of 0.8 Å (O83, which was bonded to two Si and one Hf)", "note": "In HSE06 O71 has left its own site at the end, and lies 0.7 Å from the vacancy's. So the vacancy has moved, and the energies that use the end include that move. In HSE06 and r²SCAN the program warned that an end may lie above its minimum, which would make the barrier from it too low. In HSE06 and r²SCAN an atom over 5 Å away moves by over 0.4 Å between the ends, so the energies may include a change in the stack itself. In HSE06 the path passes a well of at least 0.20 eV, so it is more than one step, and only one of its tops was climbed. In HSE06 the path dips at least 0.20 eV under its start on that side of the top, so the barrier from that dip is higher. In r²SCAN the path passes a well of at least 0.86 eV, so it is more than one step, and only one of its tops was climbed. In r²SCAN the path dips at least 0.86 eV under its start on that side of the top, so the barrier from that dip is higher. In r²SCAN another route's start, with the reactants placed otherwise, lies 1.45 eV under this one's, so the barrier from there is that much higher. In r²SCAN another route's end, with the products placed otherwise, lies 0.07 eV under this one's, so the barrier from there is that much higher. The two paths differ in whether Hf23–O71 changes, so some of the functionals' spread may come from that.", "HSE06": 1.07, "HISS": 1.09, "r²SCAN": 1.1}, {"member": "at a depth of 1.5 Å (O44, which was bonded to one Hf and one Si)", "note": "In HSE06 the path passes a well of at least 0.84 eV, so it is more than one step, and only one of its tops was climbed. In r²SCAN the path passes a well of at least 0.75 eV, so it is more than one step, and only one of its tops was climbed. In r²SCAN another route's start, with the reactants placed otherwise, lies 0.21 eV under this one's, so the barrier from there is that much higher.", "HSE06": 1.32, "HISS": 1.4, "r²SCAN": 1.36}], "agreement": {"margin": 0.05, "all methods": {"on_each_member's_sign": {"agree": 3, "disagree": 0}, "on_each_pair's_order": {"agree": 3, "disagree": 0}}, "HISS against HSE06": {"on_each_member's_sign": {"agree": 3, "disagree": 0}, "on_each_pair's_order": {"agree": 3, "disagree": 0}, "mean_difference": 0.0567, "mean_absolute_difference_as_percent_of_the_mean_size": 4.2, "mean_absolute_difference_in_changes_between_members_as_percent_of_their_mean_size": 10.3}, "r²SCAN against HSE06": {"on_each_member's_sign": {"agree": 3, "disagree": 0}, "on_each_pair's_order": {"agree": 3, "disagree": 0}, "mean_difference": 0.02, "mean_absolute_difference_as_percent_of_the_mean_size": 2.0, "mean_absolute_difference_in_changes_between_members_as_percent_of_their_mean_size": 8.6}}}, {"quantity": "the reaction energy, in eV", "methods_and_checks": ["Plane-wave PAW DFT, with waves that fade out about a cutoff of 510 eV and end at 561, the one k-point (¼, ¼, ¼) and 0.01 eV of Gaussian smearing. A learned potential proposed each route, and r²SCAN and HSE06 each relaxed its ends and its elastic band, unless a member's note says otherwise. The other hybrids are single points on HSE06's path, and the other functionals on r²SCAN's. Each member has its own lowest route, so the partner atoms can differ, as well as what the series changes. A route has a start and an end. Each is this route's own local minimum, with the reactants or the products side by side, and their lowest form can lie well under it. Against 10 measured activation energies of H₂'s reaction with dangling bonds and of the H's loss, with zero-point terms, HSE06 was 0.35 eV off on average (16% of their size). That missed our marks, but beat predicting no change between like cases. The others' mean misses were: HISS 0.36 eV (17%), r²SCAN 0.39 eV (18%). At the Si and Ge of a channel, its barriers counted from H₂ in the gas were on average 0.33 eV too low (21%), and its energies to free an H atom 0.48 eV too high (18%). Some of the measured barriers count from H₂ dissolved in the oxide, which could move that first error by 0.1 eV (6%) either way. Those are all in Si, SiGe, SiC or SiO₂, and no other material's, passivant's or step's energy was checked."], "members": [{"member": "at a depth of -0.3 Å (O71, which was bonded to one Hf and one Si)", "note": "In HSE06 and r²SCAN an atom over 5 Å away moves by over 0.4 Å between the ends, so the energies may include a change in the stack itself. The two paths differ in whether Hf14–O171 changes, so some of the functionals' spread may come from that.", "HSE06": 0.39, "HISS": 0.48, "r²SCAN": 0.37}, {"member": "at a depth of 0.8 Å (O83, which was bonded to two Si and one Hf)", "note": "In HSE06 O71 has left its own site at the end, and lies 0.7 Å from the vacancy's. So the vacancy has moved, and the energies that use the end include that move. In HSE06 and r²SCAN the program warned that an end may lie above its minimum, which would make the barrier from it too low. In HSE06 and r²SCAN an atom over 5 Å away moves by over 0.4 Å between the ends, so the energies may include a change in the stack itself. In HSE06 the path passes a well of at least 0.20 eV, so it is more than one step, and only one of its tops was climbed. In HSE06 the path dips at least 0.20 eV under its start on that side of the top, so the barrier from that dip is higher. In r²SCAN the path passes a well of at least 0.86 eV, so it is more than one step, and only one of its tops was climbed. In r²SCAN the path dips at least 0.86 eV under its start on that side of the top, so the barrier from that dip is higher. In r²SCAN another route's start, with the reactants placed otherwise, lies 1.45 eV under this one's, so the barrier from there is that much higher. In r²SCAN another route's end, with the products placed otherwise, lies 0.07 eV under this one's, so the barrier from there is that much higher. The two paths differ in whether Hf23–O71 changes, so some of the functionals' spread may come from that.", "HSE06": -0.71, "HISS": -0.71, "r²SCAN": -0.81}, {"member": "at a depth of 1.5 Å (O44, which was bonded to one Hf and one Si)", "note": "In HSE06 the path passes a well of at least 0.84 eV, so it is more than one step, and only one of its tops was climbed. In r²SCAN the path passes a well of at least 0.75 eV, so it is more than one step, and only one of its tops was climbed. In r²SCAN another route's start, with the reactants placed otherwise, lies 0.21 eV under this one's, so the barrier from there is that much higher.", "HSE06": -0.15, "HISS": -0.16, "r²SCAN": -0.24}], "agreement": {"margin": 0.05, "all methods": {"on_each_member's_sign": {"agree": 3, "disagree": 0}, "on_each_pair's_order": {"agree": 3, "disagree": 0}}, "HISS against HSE06": {"on_each_member's_sign": {"agree": 3, "disagree": 0}, "on_each_pair's_order": {"agree": 3, "disagree": 0}, "mean_difference": 0.0267, "mean_absolute_difference_as_percent_of_the_mean_size": 8.0, "mean_absolute_difference_in_changes_between_members_as_percent_of_their_mean_size": 9.1}, "r²SCAN against HSE06": {"on_each_member's_sign": {"agree": 3, "disagree": 0}, "on_each_pair's_order": {"agree": 3, "disagree": 0}, "mean_difference": -0.07, "mean_absolute_difference_as_percent_of_the_mean_size": 16.8, "mean_absolute_difference_in_changes_between_members_as_percent_of_their_mean_size": 7.3}}}]}